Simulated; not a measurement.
{"formula": "Na2S2", "space_group": "P-62m", "property": "band gap under pressure", "method": {"name": "r²SCAN, from cells of slightly less and more volume with the shape and atoms relaxed, at 0 K", "program": "dft", "known_error": "In our tests of r²SCAN on nine mostly stiff crystals without moments, the gap's dE/d ln V was on average 1.0 eV from the measured one and its dE/dP 7 meV per GPa, though a soft crystal's error per GPa can be many times that."}, "notes": ["The remaining notes are on the crystal's structure and ground state.", "The gap in r²SCAN is typically 20 to 30% too narrow, by our tests."], "caution": "Some of these results are doubtful; see the notes after them.", "values": {"gap_slope_with_pressure_meV_per_GPa": -33.0, "gap_slope_with_log_volume_eV": 0.98, "least_direct_gap_slope_with_log_volume_eV": -0.56, "hydrostatic_bulk_modulus_GPa": 29.7}, "structure": {"cell": {"a": 7.587, "c": 5.364}, "sites": [["Na", "3f", 0.3102, 0, 0], ["Na", "3g", 0.644, 0, 0.5], ["S", "2e", 0, 0, 0.3016], ["S", "4h", "1/3", "2/3", 0.1999]], "relaxed_in": "r²SCAN", "starting_structure": "a calculated one from the Materials Project"}, "ground_state": {"method": "r²SCAN", "program": "dft", "energy_above_hull_meV_per_atom": 0, "band_gap_eV": 1.19, "magnetic_order": "none"}, "notes_on_the_results": {"notes": ["With 2% less and more volume (steps of 0.02 in ln V), and the shape and atoms relaxed, the pressure changes by +0.62 and −0.57 GPa, which is a bulk modulus of 29.7 GPa. Each 1% of volume changes a by 0.34% and c by 0.32%.", "The r²SCAN gap changes by −20 meV when squeezed and by +19 meV when stretched, so dE/d ln V is 0.98 eV and dE/dP is −33.0 meV per GPa.", "The least direct gap changes by +11 meV when squeezed and by −11 meV when stretched, so its dE/d ln V is −0.56 eV and its dE/dP is 18.7 meV per GPa.", "A slope of under 1 eV in the volume is within the method's error, so even its sign is unsure."]}, "run_times": {"this_property": ["r²SCAN relaxation in a fixed cell, 5 runs (12 atoms, 175 k-points): from 7 s (2 steps) to 10 s (3 steps) on 16 vCPUs (AMD EPYC), summing to 40 s.", "r²SCAN single point with band energies, 3 runs (12 atoms, 45 k-points, bands at 25 k-points): 9 to 13 s each on 4 vCPUs (AMD EPYC), summing to 34 s.", "Together these used 13 vCPU-minutes."]}}